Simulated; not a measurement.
{"material": "amorphous Zr₀.₈Y₀.₂O₁.₆₃N₀.₁₈ on GaN", "family": "amorphous insulators on GaN and silicon carbide", "design": {"channel": "GaN", "host": "Zr", "guest": "Y", "share": 0.2, "nitrogen": 0.1}, "what": "one periodic stack of amorphous Zr₀.₈Y₀.₂O₁.₆₃N₀.₁₈ and GaN(0001), with two interfaces", "formula": "Ga120Y8Zr32H18N128O73", "method": "Quenched from the melt with the learned potential PET-MAD, and partly relaxed in r²SCAN with the channel's inner planes held. The barriers use this stack's line-up, HSE06 edges for the channel, and dielectric-dependent PBE0 edges for the vibrating glass. The channel is two mirrored halves, whose backs are capped with hydrogen and face each other across a gap.", "check_against_measurements": {"summary": "Barriers for holes were compared with 18 photoemission values from three groups, mostly of simple oxides on GaN. A change of insulator within one group's values was 0.63 eV off, against 1.03 eV for predicting no change, but among the metal oxides alone it was hardly better than predicting no change. Barriers for electrons failed the same check (1.6 eV off, no better than no change), and oxynitrides, the interface's own dipole and the other properties are unchecked.", "properties": {"barrier for holes": {"bar": "missed, with an error in a change of 0.63 eV, where 0.5 was allowed and predicting no change gives 1.03", "least_change_taken_as_resolved": "0.65 eV"}}, "failed": {"barrier for electrons": "an error in a change of 1.63 eV, against a bar of 0.50 and 1.60 for predicting no change"}}, "known_limit": "Against 12 measured cases on GaN and SiC, ten of this method's conduction edges were within about 0.8 eV, as often high as low. MgO's was about 3 eV too low, and that of an oxide of Al and Ti 1.5 eV too high. So a change in the barrier for electrons between insulators was no better than predicting none.", "caveats": ["By our own rule, a cell is partly crystallised if its cations' strongest Bragg peak is over half a perfect crystal's. Glassy ones have 0.15 to 0.4 of it, and some lie between.", "The hybrid's gaps of these glasses can miss those of real films by about 2 eV either way. Silica's is 9.9 eV against a measured 8.9 (Afanas'ev and Stesmans, 2000), and MgO's barriers on GaN are 2.3 eV for holes and 0.1 for electrons, against a measured 1.2 and 2.8 (Supardan and colleagues, 2019)."], "against_photoemission": "This very pair wasn't compared. In the check's ZrO₂ on GaN, the insulator's conduction edge over the channel's valence edge is 0.32 eV below one group's measured value, and the barrier for holes is 0.75 eV above one group's measured value. Nitrogen moves the valence edge, and this design may miss by another amount.", "quench_ps": 14.1, "partly_crystallised": false, "strongest_bragg_peak_of_the_cations": 0.438, "barriers_ev": {"electrons": 0.597, "holes": 1.014}, "r2scan_gap_at_one_k_point_ev": 2.401, "largest_force_left_ev_angstrom": 0.063, "structure_from_learned_potential": {"lattice_angstrom": [[9.567, 5.524, 0.0], [-9.567, 5.524, 0.0], [0.0, 0.0, 45.167]], "sites_fractional": [["Ga", 0.9977, 0.5022, 0.6232], ["Ga", 0.1646, 0.8389, 0.6198], ["Ga", 0.9974, 0.0033, 0.6209], ["Ga", 0.165, 0.3352, 0.621], ["Ga", 0.3311, 0.6704, 0.6204], ["Ga", 0.3312, 0.1684, 0.6223], ["Ga", 0.497, 0.4991, 0.6221], ["Ga", 0.6582, 0.8332, 0.6182], ["Ga", 0.4957, 0.9984, 0.6231], ["Ga", 0.6629, 0.3312, 0.6255], ["Ga", 0.8293, 0.6674, 0.6213], ["Ga", 0.8303, 0.1663, 0.6212], ["N", 0.1625, 0.6688, 0.6075], ["N", 0.3338, 0.0047, 0.6071], ["N", 0.1653, 0.1682, 0.6073], ["N", 0.3323, 0.5029, 0.6076], ["N", 0.492, 0.8355, 0.6055], ["N", 0.4992, 0.3334, 0.6084], ["N", 0.662, 0.664, 0.6069], ["N", 0.8315, 0.0012, 0.6064], ["N", 0.6624, 0.1663, 0.6088], ["N", 0.8282, 0.4983, 0.6084], ["N", 0.9957, 0.835, 0.6073], ["N", 0.9976, 0.3358, 0.6077], ["Ga", 0.1657, 0.6664, 0.564], ["Ga", 0.3344, 0.0012, 0.564], ["Ga", 0.167, 0.1668, 0.5639], ["Ga", 0.3337, 0.5005, 0.564], ["Ga", 0.4985, 0.834, 0.5631], ["Ga", 0.5006, 0.3333, 0.5647], ["Ga", 0.666, 0.6655, 0.5637], ["Ga", 0.8337, 0.0007, 0.5634], ["Ga", 0.6656, 0.1668, 0.5648], ["Ga", 0.8322, 0.499, 0.5648], ["Ga", 0.9991, 0.8334, 0.5637], ["Ga", 0.9996, 0.334, 0.5642], ["N", 0.0, 0.5, 0.5495], ["N", 0.1667, 0.8333, 0.5495], ["N", 0.0, 0.0, 0.5495], ["N", 0.1667, 0.3333, 0.5495], ["N", 0.3333, 0.6667, 0.5495], ["N", 0.3333, 0.1667, 0.5495], ["N", 0.5, 0.5, 0.5495], ["N", 0.6667, 0.8333, 0.5495], ["N", 0.5, 0.0, 0.5495], ["N", 0.6667, 0.3333, 0.5495], ["N", 0.8333, 0.6667, 0.5495], ["N", 0.8333, 0.1667, 0.5495], ["Ga", 0.0, 0.5, 0.5062], ["Ga", 0.1667, 0.8333, 0.5062], ["Ga", 0.0, 0.0, 0.5062], ["Ga", 0.1667, 0.3333, 0.5062], ["Ga", 0.3333, 0.6667, 0.5062], ["Ga", 0.3333, 0.1667, 0.5062], ["Ga", 0.5, 0.5, 0.5062], ["Ga", 0.6667, 0.8333, 0.5062], ["Ga", 0.5, 0.0, 0.5062], ["Ga", 0.6667, 0.3333, 0.5062], ["Ga", 0.8333, 0.6667, 0.5062], ["Ga", 0.8333, 0.1667, 0.5062], ["N", 0.1667, 0.6667, 0.492], ["N", 0.3333, 1.0, 0.492], ["N", 0.1667, 0.1667, 0.492], ["N", 0.3333, 0.5, 0.492], ["N", 0.5, 0.8333, 0.492], ["N", 0.5, 0.3333, 0.492], ["N", 0.6667, 0.6667, 0.492], ["N", 0.8333, 1.0, 0.492], ["N", 0.6667, 0.1667, 0.492], ["N", 0.8333, 0.5, 0.492], ["N", 0.0, 0.8333, 0.492], ["N", 1.0, 0.3333, 0.492], ["Ga", 0.1667, 0.6667, 0.4487], ["Ga", 0.3333, 1.0, 0.4487], ["Ga", 0.1667, 0.1667, 0.4487], ["Ga", 0.3333, 0.5, 0.4487], ["Ga", 0.5, 0.8333, 0.4487], ["Ga", 0.5, 0.3333, 0.4487], ["Ga", 0.6667, 0.6667, 0.4487], ["Ga", 0.8333, 1.0, 0.4487], ["Ga", 0.6667, 0.1667, 0.4487], ["Ga", 0.8333, 0.5, 0.4487], ["Ga", 0.0, 0.8333, 0.4487], ["Ga", 1.0, 0.3333, 0.4487], ["N", 0.0, 0.5, 0.4345], ["N", 0.1667, 0.8333, 0.4345], ["N", 0.0, 0.0, 0.4345], ["N", 0.1667, 0.3333, 0.4345], ["N", 0.3333, 0.6667, 0.4345], ["N", 0.3333, 0.1667, 0.4345], ["N", 0.5, 0.5, 0.4345], ["N", 0.6667, 0.8333, 0.4345], ["N", 0.5, 0.0, 0.4345], ["N", 0.6667, 0.3333, 0.4345], ["N", 0.8333, 0.6667, 0.4345], ["N", 0.8333, 0.1667, 0.4345], ["Ga", 0.0, 0.5, 0.3912], ["Ga", 0.1667, 0.8333, 0.3912], ["Ga", 0.0, 0.0, 0.3912], ["Ga", 0.1667, 0.3333, 0.3912], ["Ga", 0.3333, 0.6667, 0.3912], ["Ga", 0.3333, 0.1667, 0.3912], ["Ga", 0.5, 0.5, 0.3912], ["Ga", 0.6667, 0.8333, 0.3912], ["Ga", 0.5, 0.0, 0.3912], ["Ga", 0.6667, 0.3333, 0.3912], ["Ga", 0.8333, 0.6667, 0.3912], ["Ga", 0.8333, 0.1667, 0.3912], ["N", 0.1667, 0.6667, 0.377], ["N", 0.3333, 1.0, 0.377], ["N", 0.1667, 0.1667, 0.377], ["N", 0.3333, 0.5, 0.377], ["N", 0.5, 0.8333, 0.377], ["N", 0.5, 0.3333, 0.377], ["N", 0.6667, 0.6667, 0.377], ["N", 0.8333, 1.0, 0.377], ["N", 0.6667, 0.1667, 0.377], ["N", 0.8333, 0.5, 0.377], ["N", 0.0, 0.8333, 0.377], ["N", 1.0, 0.3333, 0.377], ["H", 0.3333, 1.0, 0.3544], ["H", 0.1667, 0.1667, 0.3544], ["H", 0.3333, 0.5, 0.3544], ["H", 0.5, 0.8333, 0.3544], ["H", 0.6667, 0.6667, 0.3544], ["H", 0.6667, 0.1667, 0.3544], ["H", 0.8333, 0.5, 0.3544], ["H", 0.0, 0.8333, 0.3544], ["H", 1.0, 0.3333, 0.3544], ["Ga", 0.0078, 0.5055, 0.0012], ["Ga", 0.1746, 0.839, 0.998], ["Ga", 0.0038, 0.0015, 0.0012], ["Ga", 0.1754, 0.338, 0.0022], ["Ga", 0.3372, 0.67, 0.9973], ["Ga", 0.3392, 0.1696, 0.0008], ["Ga", 0.5045, 0.5037, 0.9991], ["Ga", 0.6722, 0.84, 0.9992], ["Ga", 0.5069, 0.003, 0.9954], ["Ga", 0.6719, 0.3362, 0.9997], ["Ga", 0.8372, 0.6702, 0.0007], ["Ga", 0.8412, 0.1733, 0.0007], ["N", 0.173, 0.6728, 0.0136], ["N", 0.3416, 0.0037, 0.0132], ["N", 0.1718, 0.1685, 0.0147], ["N", 0.3418, 0.508, 0.014], ["N", 0.5042, 0.837, 0.0126], ["N", 0.5055, 0.3378, 0.0139], ["N", 0.6701, 0.6714, 0.0136], ["N", 0.8381, 0.005, 0.0144], ["N", 0.6708, 0.1684, 0.0131], ["N", 0.8376, 0.5023, 0.0141], ["N", 0.0063, 0.835, 0.0139], ["N", 0.006, 0.338, 0.015], ["Ga", 0.1684, 0.6682, 0.057], ["Ga", 0.3349, 1.0, 0.0566], ["Ga", 0.1675, 0.1667, 0.0578], ["Ga", 0.3354, 0.5025, 0.0572], ["Ga", 0.5003, 0.8341, 0.0562], ["Ga", 0.5009, 0.3342, 0.0573], ["Ga", 0.6668, 0.6674, 0.0571], ["Ga", 0.8335, 0.0003, 0.0575], ["Ga", 0.6661, 0.1659, 0.0567], ["Ga", 0.8337, 0.5, 0.0574], ["Ga", 0.0016, 0.8333, 0.0572], ["Ga", 0.0004, 0.3338, 0.0579], ["N", 0.0, 0.5, 0.0717], ["N", 0.1667, 0.8333, 0.0717], ["N", 0.0, 0.0, 0.0717], ["N", 0.1667, 0.3333, 0.0717], ["N", 0.3333, 0.6667, 0.0717], ["N", 0.3333, 0.1667, 0.0717], ["N", 0.5, 0.5, 0.0717], ["N", 0.6667, 0.8333, 0.0717], ["N", 0.5, 0.0, 0.0717], ["N", 0.6667, 0.3333, 0.0717], ["N", 0.8333, 0.6667, 0.0717], ["N", 0.8333, 0.1667, 0.0717], ["Ga", 0.0, 0.5, 0.115], ["Ga", 0.1667, 0.8333, 0.115], ["Ga", 0.0, 0.0, 0.115], ["Ga", 0.1667, 0.3333, 0.115], ["Ga", 0.3333, 0.6667, 0.115], ["Ga", 0.3333, 0.1667, 0.115], ["Ga", 0.5, 0.5, 0.115], ["Ga", 0.6667, 0.8333, 0.115], ["Ga", 0.5, 0.0, 0.115], ["Ga", 0.6667, 0.3333, 0.115], ["Ga", 0.8333, 0.6667, 0.115], ["Ga", 0.8333, 0.1667, 0.115], ["N", 0.1667, 0.6667, 0.1292], ["N", 0.3333, 1.0, 0.1292], ["N", 0.1667, 0.1667, 0.1292], ["N", 0.3333, 0.5, 0.1292], ["N", 0.5, 0.8333, 0.1292], ["N", 0.5, 0.3333, 0.1292], ["N", 0.6667, 0.6667, 0.1292], ["N", 0.8333, 1.0, 0.1292], ["N", 0.6667, 0.1667, 0.1292], ["N", 0.8333, 0.5, 0.1292], ["N", 0.0, 0.8333, 0.1292], ["N", 1.0, 0.3333, 0.1292], ["Ga", 0.1667, 0.6667, 0.1725], ["Ga", 0.3333, 1.0, 0.1725], ["Ga", 0.1667, 0.1667, 0.1725], ["Ga", 0.3333, 0.5, 0.1725], ["Ga", 0.5, 0.8333, 0.1725], ["Ga", 0.5, 0.3333, 0.1725], ["Ga", 0.6667, 0.6667, 0.1725], ["Ga", 0.8333, 1.0, 0.1725], ["Ga", 0.6667, 0.1667, 0.1725], ["Ga", 0.8333, 0.5, 0.1725], ["Ga", 0.0, 0.8333, 0.1725], ["Ga", 1.0, 0.3333, 0.1725], ["N", 0.0, 0.5, 0.1867], ["N", 0.1667, 0.8333, 0.1867], ["N", 0.0, 0.0, 0.1867], ["N", 0.1667, 0.3333, 0.1867], ["N", 0.3333, 0.6667, 0.1867], ["N", 0.3333, 0.1667, 0.1867], ["N", 0.5, 0.5, 0.1867], ["N", 0.6667, 0.8333, 0.1867], ["N", 0.5, 0.0, 0.1867], ["N", 0.6667, 0.3333, 0.1867], ["N", 0.8333, 0.6667, 0.1867], ["N", 0.8333, 0.1667, 0.1867], ["Ga", 0.0, 0.5, 0.23], ["Ga", 0.1667, 0.8333, 0.23], ["Ga", 0.0, 0.0, 0.23], ["Ga", 0.1667, 0.3333, 0.23], ["Ga", 0.3333, 0.6667, 0.23], ["Ga", 0.3333, 0.1667, 0.23], ["Ga", 0.5, 0.5, 0.23], ["Ga", 0.6667, 0.8333, 0.23], ["Ga", 0.5, 0.0, 0.23], ["Ga", 0.6667, 0.3333, 0.23], ["Ga", 0.8333, 0.6667, 0.23], ["Ga", 0.8333, 0.1667, 0.23], ["N", 0.1667, 0.6667, 0.2442], ["N", 0.3333, 1.0, 0.2442], ["N", 0.1667, 0.1667, 0.2442], ["N", 0.3333, 0.5, 0.2442], ["N", 0.5, 0.8333, 0.2442], ["N", 0.5, 0.3333, 0.2442], ["N", 0.6667, 0.6667, 0.2442], ["N", 0.8333, 1.0, 0.2442], ["N", 0.6667, 0.1667, 0.2442], ["N", 0.8333, 0.5, 0.2442], ["N", 0.0, 0.8333, 0.2442], ["N", 1.0, 0.3333, 0.2442], ["H", 0.3333, 1.0, 0.2668], ["H", 0.1667, 0.1667, 0.2668], ["H", 0.3333, 0.5, 0.2668], ["H", 0.5, 0.8333, 0.2668], ["H", 0.6667, 0.6667, 0.2668], ["H", 0.6667, 0.1667, 0.2668], ["H", 0.8333, 0.5, 0.2668], ["H", 0.0, 0.8333, 0.2668], ["H", 1.0, 0.3333, 0.2668], ["Zr", 0.7253, 0.4196, 0.7589], ["Zr", 0.3219, 0.8364, 0.8561], ["O", 0.0543, 0.1732, 0.916], ["N", 0.8544, 0.6125, 0.7866], ["O", 0.4661, 0.4699, 0.664], ["O", 0.0019, 0.9964, 0.9605], ["O", 0.3471, 0.1813, 0.9592], ["O", 0.6615, 0.4968, 0.716], ["O", 0.187, 0.3594, 0.9624], ["O", 0.5516, 0.2452, 0.7899], ["O", 0.6727, 0.3341, 0.9578], ["Zr", 0.6785, 0.171, 0.9289], ["O", 0.3072, 0.1773, 0.779], ["Zr", 0.7922, 0.7404, 0.8086], ["O", 0.8268, 0.7747, 0.7286], ["O", 0.701, 0.8564, 0.9581], ["Zr", 0.8867, 0.5493, 0.9328], ["O", 0.6306, 0.8238, 0.657], ["O", 0.4885, 0.038, 0.8439], ["O", 0.6954, 0.4919, 0.9105], ["O", 0.6556, 0.826, 0.8343], ["O", 0.83, 0.6586, 0.9598], ["Zr", 0.5942, 0.6168, 0.7398], ["O", 0.4018, 0.6903, 0.7713], ["O", 0.127, 0.0383, 0.8822], ["Zr", 0.8658, 0.9778, 0.7517], ["O", 0.8563, 0.6579, 0.847], ["Y", 0.6766, 0.6815, 0.9309], ["Zr", 0.4412, 0.3573, 0.8084], ["N", 0.7735, 0.0969, 0.9], ["Zr", 0.0494, 0.4713, 0.7358], ["Zr", 0.1609, 0.0278, 0.6916], ["Zr", 0.0471, 0.8317, 0.8683], ["O", 0.0111, 0.1922, 0.8482], ["O", 0.8256, 0.6739, 0.6632], ["Zr", 0.1414, 0.0211, 0.8038], ["O", 0.0402, 0.1323, 0.7848], ["O", 0.35, 0.2837, 0.9004], ["Y", 0.3662, 0.1256, 0.8697], ["Zr", 0.0527, 0.3575, 0.9362], ["N", 0.0503, 0.0964, 0.7199], ["N", 0.5184, 0.0039, 0.9529], ["O", 0.6011, 0.2344, 0.7317], ["O", 0.3275, 0.4274, 0.7877], ["O", 0.2146, 0.9446, 0.8353], ["O", 0.2076, 0.9089, 0.7706], ["Y", 0.917, 0.3166, 0.871], ["O", 0.1639, 0.3985, 0.7138], ["O", 0.2684, 0.2105, 0.8349], ["O", 0.5738, 0.4661, 0.771], ["O", 0.8239, 0.3455, 0.7901], ["Zr", 0.4225, 0.103, 0.7554], ["O", 0.1654, 0.3408, 0.662], ["Y", 0.7836, 0.8445, 0.6838], ["O", 0.2249, 0.6617, 0.72], ["Zr", 0.9867, 0.7522, 0.7483], ["Zr", 0.3026, 0.7894, 0.7572], ["O", 0.1828, 0.8748, 0.6605], ["O", 0.7781, 0.1501, 0.8346], ["O", 0.1241, 0.851, 0.7139], ["Zr", 0.4766, 0.6541, 0.8573], ["O", 0.9974, 0.0136, 0.6632], ["O", 0.87, 0.372, 0.9137], ["O", 0.415, 0.7591, 0.8851], ["Zr", 0.4871, 0.325, 0.6926], ["O", 0.0136, 0.5057, 0.9597], ["O", 0.9862, 0.5158, 0.6639], ["O", 0.54, 0.3152, 0.8459], ["O", 0.7712, 0.0515, 0.781], ["N", 0.6571, 0.3301, 0.6689], ["N", 0.9097, 0.5469, 0.7309], ["O", 0.5193, 0.4987, 0.9574], ["O", 0.8309, 0.1573, 0.6623], ["O", 0.5426, 0.205, 0.9052], ["O", 0.1097, 0.69, 0.8464], ["O", 0.405, 0.4269, 0.7213], ["Zr", 0.8578, 0.0179, 0.9325], ["O", 0.333, 0.1567, 0.7202], ["Zr", 0.3507, 0.8428, 0.9323], ["O", 0.4758, 0.9634, 0.7779], ["O", 0.8611, 0.1883, 0.9584], ["Zr", 0.5762, 0.8605, 0.7943], ["Y", 0.2163, 0.2769, 0.7486], ["O", 0.1266, 0.4077, 0.8936], ["Zr", 0.6434, 0.2164, 0.8255], ["N", 0.682, 0.7786, 0.7739], ["Y", 0.8246, 0.9874, 0.8622], ["Zr", 0.9388, 0.2283, 0.8018], ["Zr", 0.4986, 0.3298, 0.9336], ["Zr", 0.2998, 0.8249, 0.6857], ["O", 0.9812, 0.701, 0.9039], ["O", 0.5208, 0.6882, 0.7088], ["O", 0.0466, 0.4273, 0.8254], ["Zr", 0.0004, 0.2164, 0.6898], ["O", 0.3168, 0.6706, 0.6626], ["O", 0.4795, 0.9818, 0.665], ["O", 0.3858, 0.7306, 0.8245], ["O", 0.2001, 0.864, 0.9567], ["O", 0.5817, 0.6068, 0.8859], ["O", 0.9526, 0.9098, 0.8339], ["Zr", 0.6788, 0.5047, 0.8652], ["Y", 0.6635, 0.1173, 0.696], ["Zr", 0.9533, 0.5532, 0.8175], ["O", 0.8959, 0.2934, 0.7153], ["O", 0.3248, 0.1725, 0.6641], ["Zr", 0.3454, 0.5282, 0.6887], ["O", 0.9612, 0.8821, 0.7783], ["N", 0.2678, 0.9052, 0.8935], ["Zr", 0.1796, 0.2656, 0.8757], ["O", 0.7665, 0.9988, 0.7154], ["O", 0.0844, 0.3757, 0.7707], ["O", 0.1265, 0.6258, 0.78], ["O", 0.4064, 0.9421, 0.723], ["O", 0.5921, 0.56, 0.8283], ["Y", 0.1693, 0.029, 0.9316], ["O", 0.7975, 0.4035, 0.848], ["Zr", 0.8305, 0.5165, 0.6853], ["O", 0.3103, 0.4731, 0.8454], ["O", 0.8327, 0.8697, 0.902], ["O", 0.3299, 0.6869, 0.9567], ["Zr", 0.2437, 0.5342, 0.8038]]}, "structure_after_r2scan": {"lattice_angstrom": [[9.567, 5.524, 0.0], [-9.567, 5.524, 0.0], [0.0, 0.0, 45.167]], "sites_fractional": [["Ga", 0.9956, 0.4999, 0.6231], ["Ga", 0.1633, 0.8362, 0.6199], ["Ga", 0.9957, 0.0006, 0.6207], ["Ga", 0.1626, 0.3322, 0.621], ["Ga", 0.3295, 0.6674, 0.6207], ["Ga", 0.3292, 0.1659, 0.6223], ["Ga", 0.4953, 0.4963, 0.6223], ["Ga", 0.657, 0.8304, 0.6185], ["Ga", 0.4936, 0.9955, 0.6232], ["Ga", 0.6608, 0.3285, 0.6255], ["Ga", 0.8277, 0.665, 0.6213], ["Ga", 0.8282, 0.1632, 0.6213], ["N", 0.1614, 0.6665, 0.6076], ["N", 0.3322, 0.0024, 0.6071], ["N", 0.1638, 0.166, 0.6072], ["N", 0.3306, 0.5002, 0.6077], ["N", 0.4908, 0.8329, 0.6058], ["N", 0.4971, 0.3311, 0.6083], ["N", 0.6604, 0.6613, 0.6068], ["N", 0.8297, 0.9986, 0.6064], ["N", 0.6606, 0.1635, 0.6088], ["N", 0.8267, 0.4963, 0.6083], ["N", 0.9946, 0.8327, 0.6072], ["N", 0.9954, 0.3331, 0.6078], ["Ga", 0.1656, 0.6662, 0.5641], ["Ga", 0.3343, 0.0011, 0.564], ["Ga", 0.1669, 0.1667, 0.5639], ["Ga", 0.3336, 0.5003, 0.564], ["Ga", 0.4983, 0.8339, 0.5633], ["Ga", 0.5004, 0.3331, 0.5647], ["Ga", 0.6658, 0.6652, 0.5638], ["Ga", 0.8334, 0.0004, 0.5635], ["Ga", 0.6654, 0.1665, 0.5648], ["Ga", 0.8319, 0.4988, 0.5648], ["Ga", 0.999, 0.8331, 0.5637], ["Ga", 0.9993, 0.3337, 0.5643], ["N", 0.0, 0.5, 0.5495], ["N", 0.1667, 0.8333, 0.5495], ["N", 0.0, 0.0, 0.5495], ["N", 0.1667, 0.3333, 0.5495], ["N", 0.3333, 0.6667, 0.5495], ["N", 0.3333, 0.1667, 0.5495], ["N", 0.5, 0.5, 0.5495], ["N", 0.6667, 0.8333, 0.5495], ["N", 0.5, 0.0, 0.5495], ["N", 0.6667, 0.3333, 0.5495], ["N", 0.8333, 0.6667, 0.5495], ["N", 0.8333, 0.1667, 0.5495], ["Ga", 0.0, 0.5, 0.5062], ["Ga", 0.1667, 0.8333, 0.5062], ["Ga", 0.0, 0.0, 0.5062], ["Ga", 0.1667, 0.3333, 0.5062], ["Ga", 0.3333, 0.6667, 0.5062], ["Ga", 0.3333, 0.1667, 0.5062], ["Ga", 0.5, 0.5, 0.5062], ["Ga", 0.6667, 0.8333, 0.5062], ["Ga", 0.5, 0.0, 0.5062], ["Ga", 0.6667, 0.3333, 0.5062], ["Ga", 0.8333, 0.6667, 0.5062], ["Ga", 0.8333, 0.1667, 0.5062], ["N", 0.1667, 0.6667, 0.492], ["N", 0.3333, 1.0, 0.492], ["N", 0.1667, 0.1667, 0.492], ["N", 0.3333, 0.5, 0.492], ["N", 0.5, 0.8333, 0.492], ["N", 0.5, 0.3333, 0.492], ["N", 0.6667, 0.6667, 0.492], ["N", 0.8333, 1.0, 0.492], ["N", 0.6667, 0.1667, 0.492], ["N", 0.8333, 0.5, 0.492], ["N", 0.0, 0.8333, 0.492], ["N", 1.0, 0.3333, 0.492], ["Ga", 0.1667, 0.6667, 0.4487], ["Ga", 0.3333, 1.0, 0.4487], ["Ga", 0.1667, 0.1667, 0.4487], ["Ga", 0.3333, 0.5, 0.4487], ["Ga", 0.5, 0.8333, 0.4487], ["Ga", 0.5, 0.3333, 0.4487], ["Ga", 0.6667, 0.6667, 0.4487], ["Ga", 0.8333, 1.0, 0.4487], ["Ga", 0.6667, 0.1667, 0.4487], ["Ga", 0.8333, 0.5, 0.4487], ["Ga", 0.0, 0.8333, 0.4487], ["Ga", 1.0, 0.3333, 0.4487], ["N", 0.0, 0.5, 0.4345], ["N", 0.1667, 0.8333, 0.4345], ["N", 0.0, 0.0, 0.4345], ["N", 0.1667, 0.3333, 0.4345], ["N", 0.3333, 0.6667, 0.4345], ["N", 0.3333, 0.1667, 0.4345], ["N", 0.5, 0.5, 0.4345], ["N", 0.6667, 0.8333, 0.4345], ["N", 0.5, 0.0, 0.4345], ["N", 0.6667, 0.3333, 0.4345], ["N", 0.8333, 0.6667, 0.4345], ["N", 0.8333, 0.1667, 0.4345], ["Ga", 0.0, 0.5, 0.3912], ["Ga", 0.1667, 0.8333, 0.3912], ["Ga", 0.0, 0.0, 0.3912], ["Ga", 0.1667, 0.3333, 0.3912], ["Ga", 0.3333, 0.6667, 0.3912], ["Ga", 0.3333, 0.1667, 0.3912], ["Ga", 0.5, 0.5, 0.3912], ["Ga", 0.6667, 0.8333, 0.3912], ["Ga", 0.5, 0.0, 0.3912], ["Ga", 0.6667, 0.3333, 0.3912], ["Ga", 0.8333, 0.6667, 0.3912], ["Ga", 0.8333, 0.1667, 0.3912], ["N", 0.1667, 0.6667, 0.377], ["N", 0.3333, 1.0, 0.377], ["N", 0.1667, 0.1667, 0.377], ["N", 0.3333, 0.5, 0.377], ["N", 0.5, 0.8333, 0.377], ["N", 0.5, 0.3333, 0.377], ["N", 0.6667, 0.6667, 0.377], ["N", 0.8333, 1.0, 0.377], ["N", 0.6667, 0.1667, 0.377], ["N", 0.8333, 0.5, 0.377], ["N", 0.0, 0.8333, 0.377], ["N", 1.0, 0.3333, 0.377], ["H", 0.3333, 1.0, 0.3544], ["H", 0.1667, 0.1667, 0.3544], ["H", 0.3333, 0.5, 0.3544], ["H", 0.5, 0.8333, 0.3544], ["H", 0.6667, 0.6667, 0.3544], ["H", 0.6667, 0.1667, 0.3544], ["H", 0.8333, 0.5, 0.3544], ["H", 0.0, 0.8333, 0.3544], ["H", 1.0, 0.3333, 0.3544], ["Ga", 0.0069, 0.5031, 0.0011], ["Ga", 0.1744, 0.8352, 0.9985], ["Ga", 0.0029, 0.9992, 0.0012], ["Ga", 0.1747, 0.3364, 0.0021], ["Ga", 0.3372, 0.6676, 0.9976], ["Ga", 0.3372, 0.1665, 0.0001], ["Ga", 0.5037, 0.5011, 0.9989], ["Ga", 0.6713, 0.8371, 0.9992], ["Ga", 0.5057, 0.9999, 0.9955], ["Ga", 0.6706, 0.3335, 0.9994], ["Ga", 0.8365, 0.6677, 0.0008], ["Ga", 0.8401, 0.1707, 0.0008], ["N", 0.1727, 0.6696, 0.0138], ["N", 0.3407, 0.0017, 0.0132], ["N", 0.1711, 0.1666, 0.0144], ["N", 0.3415, 0.5055, 0.014], ["N", 0.5039, 0.8348, 0.0128], ["N", 0.504, 0.3347, 0.0135], ["N", 0.6695, 0.6688, 0.0136], ["N", 0.8373, 0.0027, 0.0143], ["N", 0.67, 0.1664, 0.013], ["N", 0.8367, 0.4997, 0.014], ["N", 0.006, 0.8328, 0.0139], ["N", 0.0053, 0.3359, 0.0149], ["Ga", 0.1682, 0.6678, 0.0571], ["Ga", 0.3349, 0.0001, 0.0566], ["Ga", 0.1675, 0.1666, 0.0576], ["Ga", 0.3353, 0.5021, 0.0572], ["Ga", 0.5003, 0.8339, 0.0563], ["Ga", 0.5005, 0.3338, 0.0571], ["Ga", 0.6665, 0.6671, 0.0571], ["Ga", 0.8334, 0.0001, 0.0575], ["Ga", 0.666, 0.1657, 0.0567], ["Ga", 0.8335, 0.4996, 0.0574], ["Ga", 0.0014, 0.8331, 0.0573], ["Ga", 0.0003, 0.3336, 0.0579], ["N", 0.0, 0.5, 0.0717], ["N", 0.1667, 0.8333, 0.0717], ["N", 0.0, 0.0, 0.0717], ["N", 0.1667, 0.3333, 0.0717], ["N", 0.3333, 0.6667, 0.0717], ["N", 0.3333, 0.1667, 0.0717], ["N", 0.5, 0.5, 0.0717], ["N", 0.6667, 0.8333, 0.0717], ["N", 0.5, 0.0, 0.0717], ["N", 0.6667, 0.3333, 0.0717], ["N", 0.8333, 0.6667, 0.0717], ["N", 0.8333, 0.1667, 0.0717], ["Ga", 0.0, 0.5, 0.115], ["Ga", 0.1667, 0.8333, 0.115], ["Ga", 0.0, 0.0, 0.115], ["Ga", 0.1667, 0.3333, 0.115], ["Ga", 0.3333, 0.6667, 0.115], ["Ga", 0.3333, 0.1667, 0.115], ["Ga", 0.5, 0.5, 0.115], ["Ga", 0.6667, 0.8333, 0.115], ["Ga", 0.5, 0.0, 0.115], ["Ga", 0.6667, 0.3333, 0.115], ["Ga", 0.8333, 0.6667, 0.115], ["Ga", 0.8333, 0.1667, 0.115], ["N", 0.1667, 0.6667, 0.1292], ["N", 0.3333, 1.0, 0.1292], ["N", 0.1667, 0.1667, 0.1292], ["N", 0.3333, 0.5, 0.1292], ["N", 0.5, 0.8333, 0.1292], ["N", 0.5, 0.3333, 0.1292], ["N", 0.6667, 0.6667, 0.1292], ["N", 0.8333, 1.0, 0.1292], ["N", 0.6667, 0.1667, 0.1292], ["N", 0.8333, 0.5, 0.1292], ["N", 0.0, 0.8333, 0.1292], ["N", 1.0, 0.3333, 0.1292], ["Ga", 0.1667, 0.6667, 0.1725], ["Ga", 0.3333, 1.0, 0.1725], ["Ga", 0.1667, 0.1667, 0.1725], ["Ga", 0.3333, 0.5, 0.1725], ["Ga", 0.5, 0.8333, 0.1725], ["Ga", 0.5, 0.3333, 0.1725], ["Ga", 0.6667, 0.6667, 0.1725], ["Ga", 0.8333, 1.0, 0.1725], ["Ga", 0.6667, 0.1667, 0.1725], ["Ga", 0.8333, 0.5, 0.1725], ["Ga", 0.0, 0.8333, 0.1725], ["Ga", 1.0, 0.3333, 0.1725], ["N", 0.0, 0.5, 0.1867], ["N", 0.1667, 0.8333, 0.1867], ["N", 0.0, 0.0, 0.1867], ["N", 0.1667, 0.3333, 0.1867], ["N", 0.3333, 0.6667, 0.1867], ["N", 0.3333, 0.1667, 0.1867], ["N", 0.5, 0.5, 0.1867], ["N", 0.6667, 0.8333, 0.1867], ["N", 0.5, 0.0, 0.1867], ["N", 0.6667, 0.3333, 0.1867], ["N", 0.8333, 0.6667, 0.1867], ["N", 0.8333, 0.1667, 0.1867], ["Ga", 0.0, 0.5, 0.23], ["Ga", 0.1667, 0.8333, 0.23], ["Ga", 0.0, 0.0, 0.23], ["Ga", 0.1667, 0.3333, 0.23], ["Ga", 0.3333, 0.6667, 0.23], ["Ga", 0.3333, 0.1667, 0.23], ["Ga", 0.5, 0.5, 0.23], ["Ga", 0.6667, 0.8333, 0.23], ["Ga", 0.5, 0.0, 0.23], ["Ga", 0.6667, 0.3333, 0.23], ["Ga", 0.8333, 0.6667, 0.23], ["Ga", 0.8333, 0.1667, 0.23], ["N", 0.1667, 0.6667, 0.2442], ["N", 0.3333, 1.0, 0.2442], ["N", 0.1667, 0.1667, 0.2442], ["N", 0.3333, 0.5, 0.2442], ["N", 0.5, 0.8333, 0.2442], ["N", 0.5, 0.3333, 0.2442], ["N", 0.6667, 0.6667, 0.2442], ["N", 0.8333, 1.0, 0.2442], ["N", 0.6667, 0.1667, 0.2442], ["N", 0.8333, 0.5, 0.2442], ["N", 0.0, 0.8333, 0.2442], ["N", 1.0, 0.3333, 0.2442], ["H", 0.3333, 1.0, 0.2668], ["H", 0.1667, 0.1667, 0.2668], ["H", 0.3333, 0.5, 0.2668], ["H", 0.5, 0.8333, 0.2668], ["H", 0.6667, 0.6667, 0.2668], ["H", 0.6667, 0.1667, 0.2668], ["H", 0.8333, 0.5, 0.2668], ["H", 0.0, 0.8333, 0.2668], ["H", 1.0, 0.3333, 0.2668], ["Zr", 0.7173, 0.4103, 0.7593], ["Zr", 0.3136, 0.8259, 0.8566], ["O", 0.0493, 0.1674, 0.9158], ["N", 0.8433, 0.6008, 0.7869], ["O", 0.4609, 0.4624, 0.6639], ["O", 0.9982, 0.9893, 0.9606], ["O", 0.3389, 0.1712, 0.9582], ["O", 0.6557, 0.4899, 0.7157], ["O", 0.1833, 0.3553, 0.9622], ["O", 0.5449, 0.2346, 0.7894], ["O", 0.6693, 0.3295, 0.9577], ["Zr", 0.6735, 0.1653, 0.9289], ["O", 0.2985, 0.1657, 0.7789], ["Zr", 0.7833, 0.7303, 0.8089], ["O", 0.8177, 0.7658, 0.7292], ["O", 0.6979, 0.8498, 0.9581], ["Zr", 0.8814, 0.5425, 0.9329], ["O", 0.6276, 0.8148, 0.6573], ["O", 0.4803, 0.0273, 0.8441], ["O", 0.6911, 0.4854, 0.9103], ["O", 0.6488, 0.8162, 0.8345], ["O", 0.8264, 0.6522, 0.96], ["Zr", 0.5871, 0.608, 0.7398], ["O", 0.3925, 0.6803, 0.772], ["O", 0.1251, 0.0307, 0.883], ["Zr", 0.856, 0.9681, 0.7523], ["O", 0.8477, 0.6476, 0.8474], ["Y", 0.6736, 0.6756, 0.9306], ["Zr", 0.4332, 0.3457, 0.8083], ["N", 0.7685, 0.0905, 0.9002], ["Zr", 0.0412, 0.4622, 0.7364], ["Zr", 0.1547, 0.0204, 0.6915], ["Zr", 0.0383, 0.8217, 0.8682], ["O", 0.0047, 0.1825, 0.8484], ["O", 0.8209, 0.6687, 0.663], ["Zr", 0.1336, 0.0116, 0.8044], ["O", 0.0304, 0.121, 0.7845], ["O", 0.3543, 0.288, 0.8986], ["Y", 0.3601, 0.1163, 0.87], ["Zr", 0.0489, 0.3516, 0.936], ["N", 0.0408, 0.0875, 0.7196], ["N", 0.5163, 0.9984, 0.953], ["O", 0.5911, 0.2258, 0.731], ["O", 0.3191, 0.4167, 0.788], ["O", 0.2064, 0.9329, 0.8356], ["O", 0.1962, 0.8963, 0.7707], ["Y", 0.9113, 0.3085, 0.8708], ["O", 0.1575, 0.3916, 0.714], ["O", 0.2605, 0.1984, 0.8346], ["O", 0.564, 0.4547, 0.7706], ["O", 0.8178, 0.3368, 0.7899], ["Zr", 0.4146, 0.0927, 0.7552], ["O", 0.1601, 0.3345, 0.6619], ["Y", 0.7814, 0.8397, 0.6843], ["O", 0.2144, 0.6541, 0.7205], ["Zr", 0.9793, 0.7445, 0.7485], ["Zr", 0.293, 0.779, 0.758], ["O", 0.1793, 0.8667, 0.6606], ["O", 0.7715, 0.1406, 0.835], ["O", 0.1102, 0.8427, 0.7135], ["Zr", 0.4694, 0.6444, 0.8578], ["O", 0.9935, 0.0073, 0.6627], ["O", 0.8666, 0.3665, 0.9135], ["O", 0.4108, 0.7507, 0.8858], ["Zr", 0.4815, 0.3161, 0.693], ["O", 0.0093, 0.5, 0.9597], ["O", 0.98, 0.5101, 0.6636], ["O", 0.5324, 0.3027, 0.8455], ["O", 0.7616, 0.042, 0.7813], ["N", 0.6533, 0.325, 0.6687], ["N", 0.9022, 0.5381, 0.7314], ["O", 0.5163, 0.4927, 0.9573], ["O", 0.8256, 0.1493, 0.6623], ["O", 0.5365, 0.1973, 0.9054], ["O", 0.1002, 0.6788, 0.8471], ["O", 0.3969, 0.4159, 0.7211], ["Zr", 0.8542, 0.0126, 0.9327], ["O", 0.3238, 0.147, 0.7202], ["Zr", 0.3506, 0.8341, 0.9324], ["O", 0.4657, 0.9531, 0.7783], ["O", 0.8573, 0.1827, 0.9586], ["Zr", 0.5673, 0.8505, 0.7948], ["Y", 0.2077, 0.2669, 0.7489], ["O", 0.1215, 0.4006, 0.8935], ["Zr", 0.635, 0.2043, 0.8253], ["N", 0.6732, 0.769, 0.7742], ["Y", 0.8169, 0.979, 0.8626], ["Zr", 0.9315, 0.2184, 0.802], ["Zr", 0.491, 0.3229, 0.9333], ["Zr", 0.2949, 0.8162, 0.6859], ["O", 0.9771, 0.7008, 0.9052], ["O", 0.5116, 0.6783, 0.7092], ["O", 0.0388, 0.4169, 0.8257], ["Zr", 0.9953, 0.2107, 0.6899], ["O", 0.3122, 0.663, 0.6627], ["O", 0.4746, 0.9747, 0.665], ["O", 0.3783, 0.7197, 0.8251], ["O", 0.1979, 0.8517, 0.9573], ["O", 0.5809, 0.6042, 0.8858], ["O", 0.9454, 0.9001, 0.8345], ["Zr", 0.6699, 0.4931, 0.865], ["Y", 0.6589, 0.1105, 0.6962], ["Zr", 0.9454, 0.5426, 0.8175], ["O", 0.8891, 0.2846, 0.7154], ["O", 0.3206, 0.1661, 0.664], ["Zr", 0.339, 0.5182, 0.6887], ["O", 0.9516, 0.8708, 0.7789], ["N", 0.2638, 0.8949, 0.894], ["Zr", 0.1738, 0.2567, 0.8761], ["O", 0.7568, 0.9889, 0.7161], ["O", 0.0767, 0.3647, 0.7709], ["O", 0.1175, 0.6146, 0.7807], ["O", 0.3961, 0.9314, 0.7234], ["O", 0.5829, 0.5479, 0.8285], ["Y", 0.1591, 0.0056, 0.932], ["O", 0.7893, 0.393, 0.8478], ["Zr", 0.8255, 0.5113, 0.6854], ["O", 0.3027, 0.4629, 0.8457], ["O", 0.8307, 0.8659, 0.9025], ["O", 0.3317, 0.6797, 0.957], ["Zr", 0.2363, 0.5232, 0.8045]]}, "definitions": "The barrier for holes is the channel's valence edge less the insulator's, and that for electrons is the insulator's conduction edge less the channel's. By our own rule, the glass's valence edge passes over one filled level for every 20 anions, which in oxides usually puts it 0.2 to 0.7 eV under the highest, and with nitrogen can put it further. Its conduction edge passes over up to as many empty levels that are spread over fewer than ten atoms.", "run_times": ["r²SCAN and HSE06 on the channel's crystal (4 atoms): 11 s on 16 vCPUs (Intel Xeon).", "melt, quench and vibrations of the glass with PET-MAD, 6 runs (98 atoms): 2,125 to 4,148 s each on 4 vCPUs (AMD EPYC).", "r²SCAN relaxation of the glass in the DFT code, 6 runs (98 atoms): 139 to 574 s each on 16 vCPUs (Intel Xeon).", "levels of the glass in the DFT code, once with HSE06 and twice with dielectric-dependent PBE0, 6 runs (98 atoms): 274 to 1,052 s each on 16 vCPUs (Intel Xeon).", "melt and quench of the insulator on the channel with PET-MAD, 10 runs (289 atoms): 1,428 to 4,522 s each on 16 vCPUs (AMD EPYC).", "r²SCAN relaxation of the stack in the DFT code, 10 runs (379 atoms): 509 to 1,255 s each on 16 vCPUs (Intel Xeon)."]}